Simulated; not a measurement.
{"formula": "Rb2PuBr4Cl2", "space_group": "C2/m", "property": "Bader charges", "method": {"name": "r²SCAN+U (U = 1 eV on Pu), with Bader's analysis of the density", "program": "our DFT code", "known_error": "In our tests on over 100 crystals, our DFT code's and VASP's mean charges of an element differed by 0.01 e in the median, and by about 0.3 e at most, in perchlorates, where our DFT code's match a calculation with all the electrons."}, "notes": ["A Bader charge is not an oxidation state: in a salt it's usually smaller, and in an alloy it also counts how the atoms share the space.", "Our own script averages the atoms' charges, and gives any maximum of the density on a bond between two like atoms of a non-metal or metalloid to those atoms.", "The values leave out spin–orbit coupling.", "The remaining notes are on the crystal's structure and ground state.", "r²SCAN+U can choose the wrong magnetic order, or give one to a crystal that really has none."], "caution": "The crystal's structure or ground state is in some doubt; see the notes after the results.", "values": {"mean_charges_e": {"Rb": 0.89, "Pu": 2.16, "Br": -0.65, "Cl": -0.68}, "mean_basin_volumes_Å3": {"Rb": 30.5, "Pu": 18.6, "Br": 40.8, "Cl": 34.3}}, "structure": {"cell": {"a": 12.759, "b": 7.656, "c": 6.44, "beta": 97.14}, "sites": [["Rb", "4i", 0.3387, 0, 0.7206], ["Pu", "2a", 0, 0, 0], ["Br", "8j", 0.0979, 0.2555, 0.7886], ["Cl", "4i", 0.1558, 0, 0.2978]], "relaxed_in": "r²SCAN+U (U = 1 eV on Pu)", "starting_structure": "a calculated one from the Alexandria database"}, "ground_state": {"method": "r²SCAN+U", "program": "our DFT code", "energy_above_hull_meV_per_atom": 8, "magnetic_order": "antiferromagnetic"}, "notes_on_the_results": {"notes": ["The remaining notes are on the crystal's structure and ground state.", "The ground state's moments on plutonium are the spins alone, without the orbital moments that spin–orbit coupling brings. The real moments on plutonium, and their order, may be quite different, or they may vanish."]}, "run_times": {"this_property": ["Our DFT code, r²SCAN+U single point with Bader charges (18 atoms, 96 k-points, spin-polarised): 3.4 min on 16 vCPUs (Intel Xeon)."]}}